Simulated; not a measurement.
{"formula": "La17Al4Ge9N33", "space_group": "F-43m", "property": "refractive index and optical absorption", "method": {"name": "r²SCAN by independent particles, moved to HSE06's gap, without excitons, local fields, phonons or spin–orbit coupling", "program": "dft", "known_error": "In our tests on 54 crystals with direct gaps over 1.2 eV, it missed the refractive index measured below the gap by 3% on average, while Abbe numbers were about a quarter too high, and absorption near the edge was often only half the measured."}, "notes": ["r²SCAN misplaces the f levels of La, so the transitions from or to them are unreliable.", "The onsets share the error of HSE06's gap. In our tests on 150 semiconductors to which it gave 1 to 4 eV, HSE06 missed the measured gap by 0.3 eV on average, and was up to about 1 eV too narrow in ionic ones.", "The remaining notes are on the crystal's structure and ground state.", "The gap in r²SCAN is typically 20 to 30% too narrow, by our tests."], "values": {"refractive_index_at_long_wavelengths": 2.5, "electronic_permittivity": 6.25, "refractive_index_at_589_nm": 2.65, "abbe_number": 12, "onset_of_direct_absorption_at_1_per_μm_eV": 2.96, "onset_above_band_gap_eV": 0.14, "onset_of_direct_absorption_at_10_per_μm_eV": 3.44, "direct_absorption_at_589_nm_per_μm": 0, "efficiency_of_an_ideal_solar_cell_0.5_μm_thick_by_direct_absorption_percent": 4.7}, "structure": {"cell": {"a": 15.658}, "sites": [["La", "4a", 0, 0, 0], ["La", "16e", 0.8366, 0.8366, 0.8366], ["La", "24f", 0.2419, 0, 0], ["La", "24g", 0.0428, 0.25, 0.25], ["Al", "16e", 0.4289, 0.4289, 0.4289], ["Ge", "4c", 0.25, 0.25, 0.25], ["Ge", "16e", 0.1153, 0.1153, 0.1153], ["Ge", "16e", 0.6149, 0.6149, 0.6149], ["N", "4b", 0.5, 0.5, 0.5], ["N", "16e", 0.1838, 0.1838, 0.1838], ["N", "16e", 0.682, 0.682, 0.682], ["N", "48h", 0.1393, 0.1393, 0.0029], ["N", "48h", 0.1394, 0.1394, 0.5]], "relaxed_in": "r²SCAN", "starting_structure": "a guess, made by putting other elements into another crystal's structure, and relaxing or resizing it with learned potentials"}, "ground_state": {"method": "r²SCAN", "program": "dft", "energy_above_hull_meV_per_atom": 0, "magnetic_order": "none"}, "notes_on_the_results": {"notes": ["Every transition is moved up by 0.52 eV, which makes the least direct gap 2.83 eV, as in HSE06. That is also its band gap.", "The transition across r²SCAN's least direct gap, at Γ, is forbidden or nearly so: its Kane energy 2|p|²/m is under 0.01 eV. The first transition at that point whose mean Kane energy is 1 eV or more lies 0.55 eV higher.", "Up to 10 eV, the mean ε₂, smoothed by 0.1 eV, has a peak of 7.8 at 7.0 eV.", "Sunlight (AM1.5G) offers 2.9 mA/cm² above the band gap of 2.83 eV, of which a film 500 nm thick on a mirror, with no reflection at its front, absorbs 2.1. With only the radiative loss of a perfect absorber with that gap, a film's efficiency would be 4.7%."]}, "run_times": {"this_property": ["HSE06 single point with band energies (63 atoms, 2×2×2 k-mesh, bands at 1 k-point): 36 s on 32 vCPUs (AMD EPYC).", "r²SCAN single point with independent-particle optics (63 atoms, 16 k-points, 648 bands, k·p interpolation between the k-points): 5.0 min on 4 vCPUs (AMD EPYC).", "r²SCAN single point with independent-particle optics (63 atoms, 16 k-points, 1 k-point for the optics, 295 empty bands): 50 s on 16 vCPUs (AMD EPYC).", "Together these used 53 vCPU-minutes."]}}